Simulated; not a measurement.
{"formula": "LaMnSi2", "space_group": "Pnma", "property": "Bader charges", "method": {"name": "r²SCAN, with Bader's analysis of the density", "program": "our DFT code", "known_error": "In our tests on over 100 crystals, our DFT code's and VASP's mean charges of an element differed by 0.01 e in the median, and by about 0.3 e at most, in perchlorates, where our DFT code's match a calculation with all the electrons."}, "notes": ["A Bader charge is not an oxidation state: in a salt it's usually smaller, and in an alloy it also counts how the atoms share the space.", "Our own script averages the atoms' charges, and gives any maximum of the density on a bond between two like atoms of a non-metal or metalloid to those atoms.", "Electrons between the atoms, as in an electride, count as an atom's unless the density has a maximum there.", "The remaining notes are on the crystal's structure and ground state.", "r²SCAN can give a metal moments that are too large, or that the real one lacks, and can choose the wrong order."], "caution": "The crystal's structure or ground state is in some doubt; see the notes after the results.", "structure": {"cell": {"a": 7.554, "b": 3.971, "c": 10.485}, "sites": [["La", "4c", 0.1365, 0.25, 0.1286], ["Mn", "4c", 0.4966, 0.25, 0.896], ["Si", "4c", 0.1759, 0.25, 0.8167], ["Si", "4c", 0.2119, 0.25, 0.4299]], "relaxed_in": "r²SCAN", "starting_structure": "a calculated one from the Alexandria database"}, "values": {"mean_charges_e": {"La": 1.42, "Mn": 0.41, "Si": -0.92}, "mean_basin_volumes_Å3": {"La": 21.7, "Mn": 14.4, "Si": 21.2}}, "ground_state": {"method": "r²SCAN", "program": "our DFT code", "energy_above_hull_meV_per_atom": 28, "magnetic_order": "antiferromagnetic"}, "notes_on_the_results": {"notes": ["The remaining notes are on the crystal's structure and ground state.", "Another structure of this formula, a measured one (COD 1518117) in space group Cmcm, lies 26 meV per atom below the crystal."]}, "run_times": {"this_property": ["Our DFT code, r²SCAN single point with Bader charges (16 atoms, 300 k-points, spin-polarised): 2.1 min on 16 vCPUs (Intel Xeon)."]}}